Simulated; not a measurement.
{"formula": "VFe3", "space_group": "Fm-3m", "property": "magnetic moments under pressure", "method": {"name": "r²SCAN, from cells of slightly less and more volume with the shape and atoms relaxed, at 0 K", "program": "dft", "known_error": "In our tests of r²SCAN on three strongly magnetic metals, the net moment's fall with pressure was within 12% of the measured one in two of them, but three times too small in YFe₂, and in 29 crystals whose d ln m/d ln V was 1 or more, another meta-GGA found no magnetic order in half, and typically differed by a factor of two in the rest."}, "notes": ["The remaining notes are on the crystal's structure and ground state.", "r²SCAN puts the magnetic metals Cr, Fe and Co too low in energy beside many of their compounds, so one that has been made can seem unstable, most of all where that element is among its competing phases.", "r²SCAN can give a metal moments that are too large, or that the real one lacks, and can choose the wrong order."], "caution": "The crystal's structure or ground state is in some doubt; see the notes after the results.", "values": {"log_moment_slope_with_log_volume": 1.12, "hydrostatic_bulk_modulus_GPa": 154}, "structure": {"cell": {"a": 5.783}, "sites": [["V", "4a", 0, 0, 0], ["Fe", "4b", 0.5, 0.5, 0.5], ["Fe", "8c", 0.25, 0.25, 0.25]], "relaxed_in": "r²SCAN", "starting_structure": "a calculated one from the Open Quantum Materials Database"}, "ground_state": {"method": "r²SCAN", "program": "dft", "energy_above_hull_meV_per_atom": 12, "magnetic_order": "ferrimagnetic"}, "notes_on_the_results": {"notes": ["With 2% less and more volume (steps of 0.02 in ln V), and the shape and atoms relaxed, in the same magnetic order, the pressure changes by +3.19 and −2.96 GPa, which is a bulk modulus of 154 GPa.", "The integral of the spin density's size, which is 2.56 μB per atom, changes by −2.30% when squeezed and by +2.16% when stretched, so d ln m/d ln V is 1.12. The net moment changes by −0.035 and +0.029 μB per formula unit.", "The remaining notes are on the crystal's structure and ground state.", "The crystal lies 12 meV per atom above another structure of this formula, one from our own calculations in space group Immm."]}, "run_times": {"this_property": ["r²SCAN relaxation in a fixed cell, 3 runs (4 atoms, 16×16×16 k-mesh, spin-polarised, 1 step): 5 to 7 s each on 16 vCPUs (AMD EPYC), summing to 19 s."]}}